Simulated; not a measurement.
{"formula": "YTiO3", "space_group": "Pnma", "property": "the elastic constants, and the bulk, shear and Young's moduli", "method": {"name": "small strains, starting from the crystal as relaxed in vdW-DF-cx", "program": "VASP 6.6.1", "run_in": "vdW-DF-cx", "as_run": ["VASP strained the relaxed crystal, in vdW-DF-cx."], "in_general": "The cell is strained slightly along each independent direction, its atoms are relaxed, and the elastic constants are read from the stresses, in the ground state's own method and magnetic order. The moduli are Hill's means for a dense polycrystal at 0 K. They say how a perfect crystal gives at first, and nothing of when it yields or breaks. Our DFT code, VASP or ABINIT gives the forces and stresses, and our own scripts fit the constants to them. Outside our DFT code they also relax the atoms, and they correct VASP's stress for its cutoff.", "caveats": ["The ground state's runs didn't search the filling of the open d or f shell, so a state of lower energy, perhaps with a gap, may have been missed."]}, "notes": ["VASP strained the relaxed crystal, in vdW-DF-cx."], "values": {"bulk_modulus_in_GPa": null, "shear_modulus_in_GPa": null, "Young's_modulus_in_GPa": null}, "structure": {"cell": {"a": 5.663, "b": 7.592, "c": 5.282}, "sites": [["Y", "4c", 0.0723, 0.25, 0.4789], ["Ti", "4a", 0, 0, 0], ["O", "4c", 0.4552, 0.25, 0.6198], ["O", "8d", 0.1975, 0.557, 0.6891]], "relaxed_in": "vdW-DF-cx", "starting_structure": "a measured one from the Crystallography Open Database"}, "notes_on_the_results": {"notes": ["Stiffness: no result. A strained cell's calculation didn't finish."]}, "run_times": {"this_calculation": ["The learned potential PET-OMat, finite-difference Hessian to precondition DFT's relaxation (20 atoms): 13 s on 4 vCPUs (AMD EPYC).", "VASP, vdW-DF-cx relaxation in a fixed cell for the elastic constants, unfinished (20 atoms, 880 k-points, spin-polarised): 5.0 h on 32 vCPUs (AMD EPYC).", "Together these used 160 vCPU-hours."]}}